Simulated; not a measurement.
{"material": "amorphous B₀.₅Si₀.₅O₀.₃₉N₀.₉₁ on InGaAs₂", "family": "amorphous insulators on silicon, germanium and other cubic channels", "design": {"channel": "InGaAs2", "host": "Si", "guest": "B", "share": 0.5, "nitrogen": 0.7}, "what": "one periodic stack of amorphous B₀.₅Si₀.₅O₀.₃₉N₀.₉₁ and InGaAs₂(001), with two interfaces", "formula": "Ga24In24As40B42N82O36Si42", "method": "A stack is periodic, with two abrupt interfaces on InGaAs₂(001), and has no native oxide, interlayer, hydrogen or fixed charge. Both of the channel's faces end in Ga and In. The insulator has just enough extra anions to take the electrons of the faces' cut bonds. The channel is an unstrained, ordered cell of eight atoms, and not a random alloy. The insulator was melted and quenched between the faces by the learned potential PET-MAD, with every mass set to 25 u, under restraints that keep the channel whole, its back bonds free of anions, the anions apart and the film unpolarised. Then r²SCAN relaxed it for up to about eight steps at one k-point, with the channel's inner planes held, and lined up the two sides by the potentials at their atoms. The insulator's edges are medians over 4 cells of the glass alone, which PET-MAD quenched and r²SCAN relaxed. They are from PBE0 with 1/ε∞ of exact exchange, in one snapshot of PET-MAD's zero-point and 300 K vibrations. The channel's edges are HSE06's at r²SCAN's lattice, with the valence edge raised as spin–orbit coupling raises r²SCAN's. The code is our DFT code, but for the channel's lattice and spin–orbit shift and the glass's ε∞, which are VASP's.", "check_against_measurements": {"summary": "This method failed its check, against internal photoemission from one group on 12 channels and photoemission from seven groups on silicon. Between channels, a change in the insulator's conduction edge over the channel's valence edge was 0.68 eV off (root mean square), where 0.5 was allowed and predicting no change gives 0.70. A change of insulator was 0.69 eV off for electrons, against 0.64, and 0.87 for holes, against 0.92. Without silica, both were about twice as far off as predicting no change. Against internal photoemission, the conduction edges of insulators other than silica lay 0.5 eV too low on silicon, on average, and 0.5 eV too high on germanium. Barriers for holes were 0.7 eV too high on average, and Al₂O₃'s and HfO₂'s on silicon 0.9 to 2.3 eV too high. Nine of the alloy channels weren't compared, SiGe among them. The channel's gap, which the barrier for electrons subtracts, is unchecked, as are the density, the permittivity and the bonds.", "properties": {}}, "caveats": ["The potential feels no long-range field, and it sets where the ions near the interface end up, and so the interface's dipole. Melting eight pairs again in r²SCAN moved their mean barriers by up to 0.7 eV, and the standard errors leave that out.", "A stack has a gap if r²SCAN gives it over 0.3 eV at its one k-point. The others are averaged in, and the mean is unsound if they are the majority.", "By our own rule, a cell is partly crystallised if its cations' strongest Bragg peak is over half a perfect crystal's. Glassy ones have 0.15 to 0.4 of it, and some lie between.", "The hybrid's gaps of these glasses can miss those of real films by about 2 eV either way. Silica's is 9.9 eV against a measured 8.9 (Afanas'ev and Stesmans, 2000)."], "this_stack": {"electron_barrier_ev": null, "hole_barrier_ev": null, "r2scan_gap_at_one_k_point_ev": 0.011}, "mean_of_all_stacks": {"electron_barrier_ev": null, "hole_barrier_ev": null, "percent_with_a_gap": 20.0}, "partly_crystallised": false, "strongest_bragg_peak_of_the_cations": 0.132, "mean_atom_of_the_channel_faces": {"bonds_to_insulator_anions": 1.875, "bonds_to_insulator_cations": 0.188, "bonds_along_the_face": 0.125, "share_with_under_four_bonds": 0.25}, "largest_force_left_ev_angstrom": 0.087, "quench_ps": 13.8, "structure_from_learned_potential": {"lattice_angstrom": [[11.782, 0.0, 0.0], [0.0, 11.782, 0.0], [0.0, 0.0, 34.322]], "sites_fractional": [["Ga", 0.0045, 0.0241, 0.4206], ["In", 0.2562, 0.2619, 0.4291], ["Ga", 0.9801, 0.4941, 0.4098], ["In", 0.2749, 0.8026, 0.4342], ["Ga", 0.4655, 0.9409, 0.4275], ["In", 0.755, 0.2844, 0.4163], ["Ga", 0.4355, 0.551, 0.4461], ["In", 0.7098, 0.6974, 0.4218], ["As", 0.1194, 0.3663, 0.3802], ["As", 0.3943, 0.1234, 0.39], ["As", 0.1167, 0.8826, 0.3871], ["As", 0.3641, 0.6426, 0.3877], ["As", 0.5884, 0.3931, 0.3859], ["As", 0.8762, 0.1298, 0.3802], ["As", 0.6082, 0.8586, 0.3822], ["As", 0.8739, 0.6324, 0.3764], ["Ga", 1.0, 0.2461, 0.34], ["In", 0.2561, 0.0096, 0.3444], ["Ga", 0.0045, 0.7596, 0.3416], ["In", 0.253, 0.5001, 0.3428], ["Ga", 0.504, 0.2499, 0.3445], ["In", 0.7448, 0.9932, 0.3422], ["Ga", 0.4945, 0.7413, 0.3411], ["In", 0.7361, 0.4874, 0.3409], ["As", 0.1151, 0.125, 0.3004], ["As", 0.385, 0.375, 0.3004], ["As", 0.1151, 0.625, 0.3004], ["As", 0.385, 0.875, 0.3004], ["As", 0.6151, 0.125, 0.3004], ["As", 0.885, 0.375, 0.3004], ["As", 0.6151, 0.625, 0.3004], ["As", 0.885, 0.875, 0.3004], ["Ga", 0.0, 0.0, 0.2574], ["In", 0.25, 0.25, 0.2574], ["Ga", 0.0, 0.5, 0.2574], ["In", 0.25, 0.75, 0.2574], ["Ga", 0.5, 0.0, 0.2574], ["In", 0.75, 0.25, 0.2574], ["Ga", 0.5, 0.5, 0.2574], ["In", 0.75, 0.75, 0.2574], ["As", 0.1151, 0.375, 0.2145], ["As", 0.385, 0.125, 0.2145], ["As", 0.1151, 0.875, 0.2145], ["As", 0.385, 0.625, 0.2145], ["As", 0.6151, 0.375, 0.2145], ["As", 0.885, 0.125, 0.2145], ["As", 0.6151, 0.875, 0.2145], ["As", 0.885, 0.625, 0.2145], ["Ga", 0.0, 0.25, 0.1716], ["In", 0.25, 0.0, 0.1716], ["Ga", 0.0, 0.75, 0.1716], ["In", 0.25, 0.5, 0.1716], ["Ga", 0.5, 0.25, 0.1716], ["In", 0.75, 0.0, 0.1716], ["Ga", 0.5, 0.75, 0.1716], ["In", 0.75, 0.5, 0.1716], ["As", 0.1151, 0.125, 0.1287], ["As", 0.385, 0.375, 0.1287], ["As", 0.1151, 0.625, 0.1287], ["As", 0.385, 0.875, 0.1287], ["As", 0.6151, 0.125, 0.1287], ["As", 0.885, 0.375, 0.1287], ["As", 0.6151, 0.625, 0.1287], ["As", 0.885, 0.875, 0.1287], ["Ga", 0.9888, 0.0094, 0.0875], ["In", 0.2495, 0.2495, 0.0883], ["Ga", 0.9926, 0.5101, 0.0881], ["In", 0.2446, 0.7573, 0.0862], ["Ga", 0.5055, 0.999, 0.0874], ["In", 0.7506, 0.2466, 0.0836], ["Ga", 0.4996, 0.5038, 0.0854], ["In", 0.7521, 0.7489, 0.0821], ["As", 0.1076, 0.3774, 0.0483], ["As", 0.3921, 0.1308, 0.0484], ["As", 0.1185, 0.9071, 0.0468], ["As", 0.3873, 0.6362, 0.0438], ["As", 0.6234, 0.3779, 0.0368], ["As", 0.874, 0.114, 0.037], ["As", 0.623, 0.8954, 0.0395], ["As", 0.8884, 0.6154, 0.038], ["Ga", 0.982, 0.2669, 0.007], ["In", 0.2603, 0.0301, 0.9995], ["Ga", 0.0287, 0.7533, 0.0136], ["In", 0.2625, 0.4836, 0.0108], ["Ga", 0.4836, 0.2586, 0.0011], ["In", 0.7194, 0.0218, 0.9788], ["Ga", 0.4685, 0.8091, 0.0031], ["In", 0.7779, 0.4406, 0.9841], ["N", 0.2631, 0.6522, 0.611], ["Si", 0.1622, 0.1326, 0.5828], ["O", 0.3433, 0.5462, 0.9471], ["N", 0.5791, 0.1444, 0.7531], ["B", 0.3536, 0.5949, 0.6035], ["N", 0.3564, 0.3609, 0.9769], ["B", 0.5889, 0.6189, 0.7675], ["N", 0.5129, 0.1623, 0.6754], ["N", 0.7872, 0.6829, 0.7055], ["N", 0.4482, 0.5397, 0.5875], ["Si", 0.0732, 0.4196, 0.7309], ["N", 0.2919, 0.3603, 0.5234], ["Si", 0.0282, 0.7557, 0.5588], ["N", 0.9386, 0.7659, 0.4725], ["Si", 0.5446, 0.4284, 0.6037], ["B", 0.2543, 0.5986, 0.8499], ["O", 0.5617, 0.0046, 0.9519], ["O", 0.7717, 0.01, 0.7287], ["N", 0.2957, 0.7363, 0.9174], ["O", 0.3355, 0.4157, 0.4554], ["Si", 0.0298, 0.643, 0.8458], ["N", 0.4026, 0.2273, 0.7842], ["B", 0.0742, 0.092, 0.6664], ["B", 0.6175, 0.5344, 0.4891], ["B", 0.2262, 0.9091, 0.5524], ["B", 0.6315, 0.1697, 0.8603], ["O", 0.4417, 0.0417, 0.8846], ["O", 0.9693, 0.1988, 0.8184], ["O", 0.0575, 0.6447, 0.8923], ["B", 0.934, 0.8193, 0.608], ["O", 0.6631, 0.1662, 0.4472], ["N", 0.4135, 0.156, 0.5431], ["N", 0.3519, 0.0427, 0.8221], ["N", 0.4647, 0.1375, 0.6057], ["Si", 0.0955, 0.1719, 0.4967], ["N", 0.4897, 0.4332, 0.9184], ["B", 0.9898, 0.3648, 0.664], ["N", 0.1676, 0.1054, 0.7768], ["B", 0.0638, 0.6304, 0.692], ["B", 0.2073, 0.3575, 0.5558], ["B", 0.6034, 0.4124, 0.9046], ["Si", 0.4375, 0.2842, 0.6721], ["N", 0.3303, 0.8691, 0.9854], ["B", 0.6713, 0.7373, 0.7099], ["N", 0.2486, 0.0148, 0.5724], ["Si", 0.735, 0.8095, 0.6377], ["B", 0.9872, 0.4359, 0.8636], ["B", 0.327, 0.6266, 0.9153], ["B", 0.2722, 0.0939, 0.8508], ["N", 0.6057, 0.695, 0.7396], ["B", 0.8126, 0.6192, 0.7378], ["Si", 0.8207, 0.3767, 0.6101], ["Si", 0.6036, 0.1921, 0.4878], ["Si", 0.3154, 0.1109, 0.7787], ["N", 0.8116, 0.8809, 0.8645], ["O", 0.7206, 0.6499, 0.5597], ["O", 0.788, 0.1585, 0.9471], ["N", 0.3474, 0.0955, 0.7275], ["N", 0.2164, 0.1755, 0.9623], ["B", 0.4766, 0.2159, 0.5731], ["Si", 0.4667, 0.5851, 0.5386], ["B", 0.8857, 0.8607, 0.4784], ["O", 0.0658, 0.0664, 0.9281], ["N", 0.1786, 0.7247, 0.4804], ["N", 0.021, 0.9943, 0.8397], ["Si", 0.0309, 0.7457, 0.924], ["O", 0.9047, 0.8188, 0.5683], ["O", 0.2161, 0.0275, 0.8773], ["O", 0.9573, 0.6134, 0.6726], ["B", 0.2641, 0.1378, 0.7001], ["N", 0.825, 0.9645, 0.4809], ["O", 0.0918, 0.5491, 0.7183], ["Si", 0.3921, 0.4374, 0.8814], ["N", 0.6739, 0.3043, 0.5113], ["N", 0.5967, 0.181, 0.9006], ["Si", 0.1733, 0.3038, 0.8813], ["O", 0.8296, 0.3602, 0.8071], ["Si", 0.3426, 0.3047, 0.8185], ["N", 0.5513, 0.133, 0.8304], ["B", 0.5134, 0.0929, 0.6408], ["N", 0.7535, 0.2078, 0.8622], ["B", 0.2101, 0.7874, 0.5137], ["Si", 0.6424, 0.763, 0.5558], ["N", 0.1411, 0.7162, 0.682], ["N", 0.2248, 0.2692, 0.5865], ["N", 0.0173, 0.6296, 0.534], ["N", 0.8464, 0.5527, 0.764], ["Si", 0.1748, 0.275, 0.6347], ["N", 0.3769, 0.5561, 0.5011], ["O", 0.2012, 0.3658, 0.7266], ["N", 0.6094, 0.5834, 0.455], ["Si", 0.8326, 0.228, 0.8212], ["Si", 0.9847, 0.4907, 0.5518], ["N", 0.8625, 0.8848, 0.6351], ["O", 0.0644, 0.2997, 0.48], ["O", 0.4823, 0.375, 0.6411], ["N", 0.0339, 0.8636, 0.896], ["N", 0.3377, 0.5741, 0.8752], ["N", 0.5326, 0.3257, 0.5676], ["Si", 0.8903, 0.0729, 0.7153], ["N", 0.9019, 0.4093, 0.5182], ["B", 0.8171, 0.6432, 0.9334], ["Si", 0.9204, 0.1502, 0.5646], ["O", 0.688, 0.8489, 0.5229], ["N", 0.2531, 0.2175, 0.8498], ["N", 0.4661, 0.9194, 0.5729], ["B", 0.3231, 0.2408, 0.961], ["N", 0.8125, 0.203, 0.7139], ["O", 0.626, 0.0747, 0.5135], ["N", 0.5717, 0.5419, 0.7944], ["Si", 0.7278, 0.2266, 0.9131], ["O", 0.9058, 0.712, 0.942], ["N", 0.6504, 0.4397, 0.8658], ["N", 0.9149, 0.3915, 0.8926], ["N", 0.041, 0.4267, 0.7784], ["O", 0.2825, 0.3722, 0.9], ["O", 0.5378, 0.718, 0.9639], ["N", 0.5836, 0.4923, 0.5243], ["Si", 0.5029, 0.0954, 0.9237], ["N", 0.8575, 0.1528, 0.5178], ["N", 0.8871, 0.3836, 0.4351], ["Si", 0.1401, 0.4538, 0.8119], ["B", 0.7921, 0.8971, 0.9019], ["Si", 0.3491, 0.2272, 0.5073], ["O", 0.5872, 0.9225, 0.4613], ["N", 0.1474, 0.0995, 0.7011], ["N", 0.238, 0.1631, 0.4836], ["N", 0.1268, 0.8448, 0.5393], ["O", 0.983, 0.7593, 0.8274], ["N", 0.0898, 0.3806, 0.6433], ["B", 0.5518, 0.9092, 0.6042], ["B", 0.1063, 0.0838, 0.7408], ["B", 0.2908, 0.3346, 0.7071], ["N", 0.9783, 0.3434, 0.7062], ["N", 0.4427, 0.3835, 0.8412], ["B", 0.8516, 0.6552, 0.6709], ["Si", 0.3928, 0.0453, 0.574], ["Si", 0.7726, 0.5798, 0.5973], ["N", 0.8668, 0.3423, 0.6548], ["Si", 0.7211, 0.1332, 0.747], ["Si", 0.1541, 0.7098, 0.6358], ["N", 0.0337, 0.5323, 0.4612], ["O", 0.7769, 0.903, 0.9384], ["Si", 0.9489, 0.8725, 0.8535], ["N", 0.8919, 0.4976, 0.5905], ["N", 0.9912, 0.0577, 0.7513], ["N", 0.2874, 0.2444, 0.6728], ["N", 0.0456, 0.76, 0.6084], ["N", 0.3136, 0.8388, 0.532], ["Si", 0.7808, 0.4545, 0.8904], ["B", 0.6324, 0.6684, 0.9642], ["O", 0.9076, 0.0561, 0.5991], ["N", 0.9571, 0.0514, 0.67], ["B", 0.456, 0.069, 0.8449], ["N", 0.8377, 0.2689, 0.5771], ["Si", 0.9074, 0.467, 0.7944], ["N", 0.6416, 0.83, 0.5994], ["O", 0.4027, 0.3625, 0.7102], ["N", 0.5036, 0.7269, 0.5418], ["N", 0.007, 0.0758, 0.472], ["N", 0.0609, 0.1478, 0.5472], ["N", 0.5485, 0.9755, 0.6404], ["Si", 0.0423, 0.6603, 0.484], ["B", 0.8952, 0.0681, 0.4896], ["B", 0.9037, 0.0026, 0.6351], ["O", 0.1117, 0.4275, 0.5553], ["B", 0.4041, 0.4426, 0.9492], ["O", 0.4701, 0.2388, 0.4807], ["Si", 0.9702, 0.4038, 0.4745], ["O", 0.6001, 0.3107, 0.7959], ["B", 0.1196, 0.1683, 0.9379], ["B", 0.8676, 0.2971, 0.6956], ["N", 0.0777, 0.2675, 0.9162], ["Si", 0.676, 0.9581, 0.4944], ["N", 0.4259, 0.1834, 0.9536], ["B", 0.5752, 0.9159, 0.6779], ["N", 0.6512, 0.8217, 0.6784], ["N", 0.934, 0.3518, 0.9648], ["Si", 0.0321, 0.0864, 0.8007], ["O", 0.7761, 0.1444, 0.7898], ["Si", 0.0868, 0.9953, 0.8872], ["Si", 0.493, 0.0899, 0.7191], ["O", 0.8087, 0.5889, 0.8985], ["Si", 0.2505, 0.7867, 0.9584], ["N", 0.7911, 0.6752, 0.6337], ["N", 0.1116, 0.7531, 0.9654], ["Si", 0.5733, 0.4254, 0.8209], ["N", 0.098, 0.3976, 0.8549], ["O", 0.2606, 0.4037, 0.8002], ["N", 0.7079, 0.3766, 0.9269], ["O", 0.5259, 0.9585, 0.7104], ["B", 0.4264, 0.8247, 0.5476], ["B", 0.5953, 0.3716, 0.5345], ["N", 0.1648, 0.6013, 0.8255], ["N", 0.688, 0.4587, 0.6073], ["B", 0.3258, 0.4462, 0.4953], ["Si", 0.8128, 0.2925, 0.5279], ["B", 0.973, 0.3341, 0.9261], ["B", 0.5358, 0.2055, 0.7913], ["N", 0.1207, 0.1356, 0.6303], ["N", 0.9449, 0.5288, 0.838], ["N", 0.7304, 0.6158, 0.962]]}, "structure_after_r2scan": {"lattice_angstrom": [[11.782, 0.0, 0.0], [0.0, 11.782, 0.0], [0.0, 0.0, 34.322]], "sites_fractional": [["Ga", 0.0086, 0.0181, 0.4228], ["In", 0.2615, 0.2565, 0.4321], ["Ga", 0.9803, 0.4892, 0.4138], ["In", 0.277, 0.7954, 0.4373], ["Ga", 0.4738, 0.9249, 0.4312], ["In", 0.7582, 0.2781, 0.4189], ["Ga", 0.4336, 0.5459, 0.4514], ["In", 0.6995, 0.7004, 0.4258], ["As", 0.1206, 0.3617, 0.3831], ["As", 0.3988, 0.1201, 0.3919], ["As", 0.119, 0.8767, 0.3883], ["As", 0.3677, 0.6341, 0.3903], ["As", 0.5942, 0.3865, 0.3864], ["As", 0.8815, 0.1259, 0.3813], ["As", 0.6078, 0.8553, 0.3811], ["As", 0.8729, 0.6326, 0.3818], ["Ga", 0.0013, 0.2473, 0.3407], ["In", 0.2566, 0.0091, 0.3459], ["Ga", 0.0011, 0.7559, 0.3431], ["In", 0.2504, 0.4975, 0.3442], ["Ga", 0.5017, 0.2483, 0.345], ["In", 0.7444, 0.9936, 0.343], ["Ga", 0.4908, 0.7376, 0.3414], ["In", 0.7395, 0.491, 0.3427], ["As", 0.1151, 0.125, 0.3004], ["As", 0.385, 0.375, 0.3004], ["As", 0.1151, 0.625, 0.3004], ["As", 0.385, 0.875, 0.3004], ["As", 0.6151, 0.125, 0.3004], ["As", 0.885, 0.375, 0.3004], ["As", 0.6151, 0.625, 0.3004], ["As", 0.885, 0.875, 0.3004], ["Ga", 0.0, 0.0, 0.2574], ["In", 0.25, 0.25, 0.2574], ["Ga", 0.0, 0.5, 0.2574], ["In", 0.25, 0.75, 0.2574], ["Ga", 0.5, 0.0, 0.2574], ["In", 0.75, 0.25, 0.2574], ["Ga", 0.5, 0.5, 0.2574], ["In", 0.75, 0.75, 0.2574], ["As", 0.1151, 0.375, 0.2145], ["As", 0.385, 0.125, 0.2145], ["As", 0.1151, 0.875, 0.2145], ["As", 0.385, 0.625, 0.2145], ["As", 0.6151, 0.375, 0.2145], ["As", 0.885, 0.125, 0.2145], ["As", 0.6151, 0.875, 0.2145], ["As", 0.885, 0.625, 0.2145], ["Ga", 0.0, 0.25, 0.1716], ["In", 0.25, 0.0, 0.1716], ["Ga", 0.0, 0.75, 0.1716], ["In", 0.25, 0.5, 0.1716], ["Ga", 0.5, 0.25, 0.1716], ["In", 0.75, 0.0, 0.1716], ["Ga", 0.5, 0.75, 0.1716], ["In", 0.75, 0.5, 0.1716], ["As", 0.1151, 0.125, 0.1287], ["As", 0.385, 0.375, 0.1287], ["As", 0.1151, 0.625, 0.1287], ["As", 0.385, 0.875, 0.1287], ["As", 0.6151, 0.125, 0.1287], ["As", 0.885, 0.375, 0.1287], ["As", 0.6151, 0.625, 0.1287], ["As", 0.885, 0.875, 0.1287], ["Ga", 0.9904, 0.0079, 0.0885], ["In", 0.25, 0.25, 0.0889], ["Ga", 0.9941, 0.5079, 0.0885], ["In", 0.2561, 0.7462, 0.0857], ["Ga", 0.5078, 0.9964, 0.0874], ["In", 0.7525, 0.2448, 0.0837], ["Ga", 0.4966, 0.5042, 0.0849], ["In", 0.7527, 0.7456, 0.0818], ["As", 0.1114, 0.3794, 0.0493], ["As", 0.3908, 0.1261, 0.0504], ["As", 0.1199, 0.8979, 0.0502], ["As", 0.4012, 0.6389, 0.041], ["As", 0.6235, 0.3752, 0.0383], ["As", 0.8825, 0.1125, 0.0383], ["As", 0.6224, 0.891, 0.0394], ["As", 0.8879, 0.6104, 0.0384], ["Ga", 0.9913, 0.2653, 0.0088], ["In", 0.2471, 0.0284, 0.0042], ["Ga", 0.0279, 0.749, 0.0149], ["In", 0.2692, 0.4856, 0.0141], ["Ga", 0.4833, 0.2543, 0.0039], ["In", 0.7318, 0.0145, 0.9832], ["Ga", 0.4878, 0.8694, 0.9844], ["In", 0.7795, 0.4376, 0.9864], ["N", 0.2756, 0.6419, 0.6157], ["Si", 0.1685, 0.1178, 0.5862], ["O", 0.3458, 0.5383, 0.9503], ["N", 0.5817, 0.1302, 0.7582], ["B", 0.3648, 0.5824, 0.6076], ["N", 0.3592, 0.3559, 0.9815], ["B", 0.5955, 0.6085, 0.7707], ["N", 0.5185, 0.1491, 0.6797], ["N", 0.7983, 0.6768, 0.7102], ["N", 0.4583, 0.5266, 0.5916], ["Si", 0.0791, 0.3994, 0.7357], ["N", 0.2977, 0.3463, 0.5275], ["Si", 0.037, 0.7425, 0.5626], ["N", 0.9519, 0.7557, 0.4769], ["Si", 0.5524, 0.4142, 0.6073], ["B", 0.2581, 0.5945, 0.8526], ["O", 0.5527, 0.9954, 0.9582], ["O", 0.7763, 0.997, 0.7342], ["N", 0.3017, 0.7276, 0.9217], ["O", 0.3391, 0.4071, 0.4595], ["Si", 0.0339, 0.6388, 0.8487], ["N", 0.4059, 0.2169, 0.7887], ["B", 0.0775, 0.0804, 0.6704], ["B", 0.6218, 0.5231, 0.492], ["B", 0.2365, 0.8957, 0.5563], ["B", 0.634, 0.1558, 0.8649], ["O", 0.4418, 0.0295, 0.8891], ["O", 0.972, 0.1923, 0.8229], ["O", 0.0595, 0.6428, 0.8955], ["B", 0.9423, 0.8061, 0.6117], ["O", 0.6706, 0.1558, 0.4494], ["N", 0.4188, 0.1441, 0.5468], ["N", 0.3514, 0.0353, 0.8267], ["N", 0.4726, 0.1248, 0.6095], ["Si", 0.1022, 0.16, 0.4996], ["N", 0.4923, 0.4257, 0.9221], ["B", 0.9944, 0.3482, 0.6687], ["N", 0.1701, 0.0985, 0.7808], ["B", 0.0694, 0.6073, 0.6959], ["B", 0.2138, 0.3436, 0.5596], ["B", 0.6055, 0.406, 0.9081], ["Si", 0.4427, 0.2705, 0.6755], ["N", 0.3294, 0.8806, 0.9842], ["B", 0.6827, 0.7294, 0.7138], ["N", 0.2566, 0.0005, 0.5772], ["Si", 0.7436, 0.7965, 0.6417], ["B", 0.9911, 0.4325, 0.8673], ["B", 0.3299, 0.6177, 0.9183], ["B", 0.2715, 0.0898, 0.8544], ["N", 0.6141, 0.6856, 0.7433], ["B", 0.8245, 0.6113, 0.7419], ["Si", 0.8282, 0.3624, 0.6133], ["Si", 0.6103, 0.1787, 0.4901], ["Si", 0.3177, 0.1007, 0.7822], ["N", 0.8121, 0.876, 0.8664], ["O", 0.7296, 0.6376, 0.5644], ["O", 0.7894, 0.1546, 0.9523], ["N", 0.3511, 0.0828, 0.7316], ["N", 0.2103, 0.1768, 0.9689], ["B", 0.4836, 0.2032, 0.5767], ["Si", 0.4759, 0.5728, 0.5425], ["B", 0.8958, 0.8491, 0.4809], ["O", 0.0672, 0.0623, 0.933], ["N", 0.1881, 0.713, 0.484], ["N", 0.0234, 0.9902, 0.8436], ["Si", 0.0313, 0.743, 0.927], ["O", 0.9139, 0.8059, 0.5722], ["O", 0.2159, 0.0279, 0.8823], ["O", 0.9619, 0.5938, 0.678], ["B", 0.2681, 0.123, 0.7036], ["N", 0.8328, 0.9517, 0.4834], ["O", 0.1, 0.5278, 0.7223], ["Si", 0.3943, 0.4305, 0.8848], ["N", 0.6802, 0.2887, 0.5151], ["N", 0.6008, 0.1647, 0.9061], ["Si", 0.1761, 0.2993, 0.8844], ["O", 0.8319, 0.3532, 0.8128], ["Si", 0.3452, 0.2982, 0.8217], ["N", 0.5524, 0.1225, 0.8354], ["B", 0.5194, 0.08, 0.6448], ["N", 0.7557, 0.197, 0.8668], ["B", 0.2211, 0.775, 0.5174], ["Si", 0.6513, 0.7508, 0.5601], ["N", 0.1477, 0.6919, 0.6855], ["N", 0.2295, 0.2553, 0.5905], ["N", 0.0269, 0.6161, 0.5381], ["N", 0.8476, 0.5405, 0.7682], ["Si", 0.1814, 0.2586, 0.6383], ["N", 0.38, 0.544, 0.5068], ["O", 0.2062, 0.342, 0.7325], ["N", 0.6057, 0.5775, 0.4589], ["Si", 0.835, 0.22, 0.8254], ["Si", 0.9927, 0.4776, 0.5555], ["N", 0.8719, 0.8706, 0.6393], ["O", 0.07, 0.2879, 0.483], ["O", 0.4901, 0.3619, 0.6452], ["N", 0.0309, 0.8627, 0.9002], ["N", 0.3392, 0.5664, 0.8785], ["N", 0.5401, 0.3128, 0.5711], ["Si", 0.8928, 0.0608, 0.7191], ["N", 0.9095, 0.396, 0.5221], ["B", 0.8161, 0.6412, 0.9373], ["Si", 0.9274, 0.1357, 0.5678], ["O", 0.6994, 0.8385, 0.5283], ["N", 0.2537, 0.2127, 0.8527], ["N", 0.475, 0.9069, 0.577], ["B", 0.3204, 0.2378, 0.9651], ["N", 0.8127, 0.1901, 0.7176], ["O", 0.6285, 0.057, 0.5138], ["N", 0.5768, 0.5299, 0.7971], ["Si", 0.7294, 0.2193, 0.917], ["O", 0.9069, 0.7089, 0.946], ["N", 0.6525, 0.4332, 0.8694], ["N", 0.9171, 0.3858, 0.8954], ["N", 0.0446, 0.4143, 0.7832], ["O", 0.287, 0.3625, 0.9041], ["O", 0.5424, 0.7371, 0.9594], ["N", 0.5919, 0.4796, 0.5275], ["Si", 0.4975, 0.0889, 0.9274], ["N", 0.8631, 0.1377, 0.5215], ["N", 0.8906, 0.3745, 0.4393], ["Si", 0.1443, 0.4503, 0.8155], ["B", 0.7845, 0.8905, 0.903], ["Si", 0.3562, 0.2138, 0.5102], ["O", 0.6009, 0.892, 0.4641], ["N", 0.1509, 0.0883, 0.7051], ["N", 0.2445, 0.1517, 0.4861], ["N", 0.1383, 0.8293, 0.5441], ["O", 0.9867, 0.7558, 0.8311], ["N", 0.0966, 0.3638, 0.6495], ["B", 0.5595, 0.8969, 0.6084], ["B", 0.1093, 0.0755, 0.7445], ["B", 0.2954, 0.3176, 0.7112], ["N", 0.982, 0.3258, 0.7112], ["N", 0.447, 0.3744, 0.8452], ["B", 0.8584, 0.6413, 0.6752], ["Si", 0.4009, 0.0327, 0.5774], ["Si", 0.7804, 0.5655, 0.6014], ["N", 0.8728, 0.328, 0.6586], ["Si", 0.724, 0.1208, 0.7515], ["Si", 0.1619, 0.6924, 0.639], ["N", 0.0393, 0.5214, 0.4652], ["O", 0.7601, 0.8944, 0.9392], ["Si", 0.9499, 0.8689, 0.8565], ["N", 0.9003, 0.4836, 0.5946], ["N", 0.9937, 0.0513, 0.7553], ["N", 0.2928, 0.2295, 0.6764], ["N", 0.0538, 0.7458, 0.6128], ["N", 0.3247, 0.8278, 0.5352], ["Si", 0.7834, 0.4481, 0.8933], ["B", 0.6327, 0.6803, 0.9633], ["O", 0.9165, 0.0425, 0.6027], ["N", 0.9602, 0.04, 0.6742], ["B", 0.4561, 0.0587, 0.8492], ["N", 0.8449, 0.2541, 0.5805], ["Si", 0.9116, 0.4576, 0.7987], ["N", 0.6484, 0.8161, 0.6042], ["O", 0.4069, 0.3471, 0.7142], ["N", 0.5136, 0.7144, 0.5459], ["N", 0.0123, 0.0659, 0.4747], ["N", 0.0681, 0.134, 0.5503], ["N", 0.5545, 0.9625, 0.6447], ["Si", 0.0519, 0.6489, 0.488], ["B", 0.9015, 0.056, 0.4923], ["B", 0.9106, 0.9895, 0.6387], ["O", 0.1186, 0.4141, 0.56], ["B", 0.4069, 0.4355, 0.9526], ["O", 0.4771, 0.2262, 0.4839], ["Si", 0.9773, 0.3927, 0.4783], ["O", 0.6044, 0.2986, 0.8004], ["B", 0.1191, 0.1658, 0.9417], ["B", 0.8713, 0.2819, 0.6991], ["N", 0.0795, 0.2632, 0.9192], ["Si", 0.6851, 0.9405, 0.4971], ["N", 0.4216, 0.1771, 0.9569], ["B", 0.5817, 0.9042, 0.6818], ["N", 0.66, 0.8112, 0.6827], ["N", 0.9369, 0.3498, 0.9678], ["Si", 0.0345, 0.0811, 0.804], ["O", 0.7792, 0.1358, 0.7942], ["Si", 0.0861, 0.9933, 0.891], ["Si", 0.4974, 0.0764, 0.7232], ["O", 0.8099, 0.5812, 0.9036], ["Si", 0.253, 0.7873, 0.9602], ["N", 0.7973, 0.6599, 0.6386], ["N", 0.1142, 0.7523, 0.9681], ["Si", 0.5775, 0.4137, 0.8246], ["N", 0.1035, 0.3978, 0.8595], ["O", 0.2662, 0.4013, 0.805], ["N", 0.7095, 0.3693, 0.9305], ["O", 0.5321, 0.945, 0.7147], ["B", 0.4369, 0.8133, 0.5509], ["B", 0.6019, 0.3578, 0.5376], ["N", 0.168, 0.5983, 0.8284], ["N", 0.6961, 0.4443, 0.6115], ["B", 0.3299, 0.4342, 0.4999], ["Si", 0.82, 0.2784, 0.5311], ["B", 0.9749, 0.3304, 0.9288], ["B", 0.5391, 0.1933, 0.7958], ["N", 0.1258, 0.1209, 0.6341], ["N", 0.948, 0.5245, 0.8417], ["N", 0.727, 0.6202, 0.9657]]}, "definitions": "The barrier for holes is the channel's valence edge less the insulator's, and that for electrons is the insulator's conduction edge less the channel's. By our own rule, the glass's valence edge passes over one filled level for every 20 anions, which in oxides usually puts it 0.2 to 0.7 eV under the highest, and with nitrogen can put it further. Its conduction edge passes over up to as many empty levels that are spread over fewer than ten atoms.", "notes_on_the_results": {"why_null": "Most of this design's stacks have no gap, so charge can cross their interfaces and pin the line-up. The mean barriers are left null, as are those of each stack with no gap."}, "run_times": ["r²SCAN and HSE06 on the channel's crystal in our DFT code (8 atoms): 279 s on 16 vCPUs (AMD EPYC).", "melt, quench and vibrations of the glass with PET-MAD, 6 runs (138 atoms): 3,521 to 3,657 s each on 4 vCPUs (AMD EPYC).", "r²SCAN relaxation of the glass in our DFT code, with no result, 2 runs: 239 to 408 s each on 16 vCPUs (AMD EPYC, Intel Xeon).", "r²SCAN relaxation of the glass in our DFT code, 4 runs (138 atoms): 131 to 384 s each on 16 vCPUs (AMD EPYC, Intel Xeon).", "levels of the glass in our DFT code, once with HSE06 and twice with dielectric-dependent PBE0, 4 runs (138 atoms): 196 to 480 s each on 16 vCPUs (AMD EPYC, Intel Xeon).", "melt and quench of the insulator on the channel with PET-MAD, 10 runs (290 atoms): 763 to 4,277 s each on 16 vCPUs (AMD EPYC, Intel Xeon).", "r²SCAN relaxation of the stack in our DFT code, 10 runs (290 atoms): 291 to 980 s each on 16 vCPUs (AMD EPYC, Intel Xeon)."]}